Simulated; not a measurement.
{"step": "Al(N(CH3)2)2Cl* → Al(N(CH3)2)2* + Cl*", "face": "NiAl(100)", "about": "Part of a network of reactions for the thermal atomic layer deposition of NiAl on itself. The slab was cut from the crystal at rev-vdW-DF2's lattice (a = 2.881 Å), and is 8.6 Å thick, with its lowest 57% of atoms held and Al outermost. In rev-vdW-DF2 its surface energy is 26% above that of the lowest face that was tried, (110), at chemical potentials midway between those of the film's equilibria with its two neighbouring solids. In rev-vdW-DF2's tests of this slab with Cl, CO and an adatom, a finer k-mesh than the energies' moved an energy of adsorption by up to 0.02 eV (1.4%), a wider cell (where the site was the same) by 0.007 eV (0.4%), and more held layers by 0.03 eV (1.9%), where the percentages are of those energies' mean size.", "method": "Plane-wave PAW DFT in our DFT code. rev-vdW-DF2 made the structures and vibrations, from starts that learned potentials proposed, and r²SCAN+rVV10, optB88-vdW and RPBE are single points on those structures. optB88-vdW is close kin to rev-vdW-DF2, so their agreement shows little, and RPBE has no dispersion, so it binds large fragments too weakly. A star marks what is adsorbed. Each fragment is alone in its cell on a clean face, where a film that grows is crowded and rough. Energies are electronic, with no zero-point energy unless they say so. The slab is Al48Ni36, with its lowest 48 atoms held, in a cell of 1.00 nm² by 27.5 Å, with a dipole correction. Its k-mesh is 2×2 shifted for structures and 3×3 shifted for energies, which are extrapolated from a Gaussian smearing of 0.2 eV. Each energy had a search for lower electronic states. rev-vdW-DF2's also tested for a magnet, and the other methods have spin only where it found one. Wavenumbers are with the slab held still, so by the reduced mass the stretch of a bond to one of its atoms is too low, by up to about half where that atom is much the lighter. Reactants and products are each at their lowest found, and apart, from runs that aren't among those timed here. Free molecules and solids were relaxed in rev-vdW-DF2 too, in cells and meshes of their own, and each method has one cutoff for them and the slab. Atoms count as bonded within 1.22 times the sum of their covalent radii plus 0.1 Å, and hollows of different stacking aren't told apart.", "search": "The learned potential PET-MAD began 18 scans and 40 guesses with the bonds half made, and refined the lowest, which it also tried at 24 other places. Another learned potential climbed from 32 copies of the lowest tops. DFT tried 4 of the lowest paths, and a lower one may exist. Moves between sites and conformers are taken to be faster than the step. One calculator jumped between all these structures, which is the likely cause of any warning on its trajectory's energy.", "known_errors": ["Against 15 barriers of small molecules on Ru, Rh, Ir and NiAl, derived from measurements (three are those of functionals that match molecular beams, one of them RPBE), the mean absolute error was 0.41 eV (46% of the mean size) in rev-vdW-DF2, 0.50 (55%) in r²SCAN+rVV10, 0.35 (39%) in optB88-vdW and 0.16 (18%) in RPBE. On average rev-vdW-DF2 put the 7 from the gas 0.56 eV (77%) too low, the 5 splittings on the surface 0.29 eV (31%) too low and the 3 recombinations 0.28 eV (22%) too high. In rev-vdW-DF2, 29 differences between them of over 0.2 eV (0.87 on average) were 58% off, and 86% had the right sign. So rev-vdW-DF2 missed our pass mark (0.2 eV and 25%, with differences under 50% off and 85% right in sign). RPBE met it. Trends between faces are barely tested. No measured case had a halogen, a precursor or a large ligand, or was on Mo or a silicide.", "In all 26 whole reactions that were checked against tabulated enthalpies (of metal halides, carbonyls and RuO₄), all four methods put the way from the gaseous precursor to the film too far uphill, by a mean 1.6 to 1.9 eV a molecule (47% to 57% of the mean size). Their spread doesn't show this error, and how it's shared among the steps is unknown.", "A random 162 steps were searched again on PET-MAD alone, about three times as hard and from another seed. In rev-vdW-DF2 its top was over 0.1 eV lower (about 14% of a typical barrier) in 24, and that much higher in 11. Only 10 of the lower ones were converged saddles that lead to the products, and those were at most 0.5 eV lower.", "As a test of the program alone, VASP made r²SCAN+rVV10 single points on the same structures for 1099 steps of smaller fragments without spin. Its barriers differed from our DFT code's by a mean 0.004 eV (0.6% of their mean size), and by at most 0.03."], "outcome": "The top is a saddle that was converged on DFT's forces, with a negative curvature along its mode. DFT relaxations from its two sides gave the structures before and after it. Those could stop at 0.05 eV/Å, so either may be a shelf and no true minimum.", "top_above_the_reactants_eV": {"rev-vdW-DF2": 0.76, "r²SCAN+rVV10": 0.86, "optB88-vdW": 0.75, "RPBE": 0.44, "range": "0.42 eV, 60% of their mean size (0.11 eV without RPBE)"}, "top_above_the_free_molecule_eV": {"rev-vdW-DF2": -2.82, "r²SCAN+rVV10": -2.96, "optB88-vdW": -2.93, "RPBE": -1.54, "range": "1.42 eV, 55% of their mean size (0.14 eV without RPBE)", "signs": "agree"}, "reaction_energy_eV": {"rev-vdW-DF2": 0.17, "r²SCAN+rVV10": 0.15, "optB88-vdW": 0.26, "RPBE": 0.11, "range": "0.15 eV, 87% of their mean size (0.11 eV without RPBE)", "signs": "agree"}, "rates": {"about": "By transition-state theory, at kT/h over the highest in free energy of the top and the two sides, with no tunnelling, diffusion or count of equivalent paths. Where two fragments meet, a constant is per site, and is to be multiplied by both coverages. The adsorbate's atoms vibrate harmonically on a rigid slab, with imaginary modes and those under 50 cm⁻¹ raised to that, which understates the entropy of what is loosely bound.", "°C": [200, 300, 400], "forward": {"rev-vdW-DF2_zero_point_change_to_the_top_eV": -0.05, "rev-vdW-DF2_prefactor_over_the_top_at_300_°C_per_s": "1.3e+14", "log10_rate_constant_per_s": {"rev-vdW-DF2": [6.5, 7.9, 8.9], "r²SCAN+rVV10": [5.4, 7.0, 8.1], "optB88-vdW": [6.6, 8.0, 9.0], "RPBE": [9.9, 10.7, 11.3], "range": [4.5, 3.7, 3.2], "range_without_RPBE": [1.2, 1.0, 0.9]}}, "backward": {"rev-vdW-DF2_zero_point_change_to_the_top_eV": -0.03, "rev-vdW-DF2_prefactor_over_the_top_at_300_°C_per_s": "7.3e+13", "log10_rate_constant_per_s": {"rev-vdW-DF2": [7.9, 9.0, 9.7], "r²SCAN+rVV10": [6.6, 7.9, 8.8], "optB88-vdW": [9.0, 9.9, 10.5], "RPBE": [10.7, 11.3, 11.7], "range": [4.1, 3.4, 2.9], "range_without_RPBE": [2.4, 2.0, 1.7]}}, "from_the_gas": {"about": "Of an ideal gas that is trapped at every collision, and then either leaves or takes this step, on 15 sites a nm².", "collisions_per_site_and_s_at_10_Pa": [6600.0, 6000.0, 5500.0], "log10_chance_per_collision": {"rev-vdW-DF2": [0.0, 0.0, 0.0], "r²SCAN+rVV10": [0.0, 0.0, 0.0], "optB88-vdW": [0.0, 0.0, 0.0], "RPBE": [0.0, 0.0, 0.0], "range": [0.0, 0.0, 0.0], "range_without_RPBE": [0.0, 0.0, 0.0]}}}, "in_rev-vdW-DF2": {"apart": {"Al(N(CH3)2)2Cl*": "Al to 3 Al; N to 1 Al (×2)", "Al(N(CH3)2)2*": "Al to 4 Al and 1 Ni; N to 1 Al (×2)", "Cl*": "Cl to 2 Al"}, "along_the_path": {"before": {"eV_against_the_top_on_the_structures_mesh": -0.14, "parting_Al1–Cl20_Å": 2.42, "bonded": "Al to 2 Al; N to 1 Al; Cl to 1 Al"}, "top": {"eV_against_the_top_on_the_structures_mesh": 0.0, "parting_Al1–Cl20_Å": 3.32, "bonded": "Al to 2 Al; N to 1 Al; Cl to 1 Al"}, "after": {"eV_against_the_top_on_the_structures_mesh": -0.17, "parting_Al1–Cl20_Å": 4.84, "bonded": "Al to 4 Al; N to 1 Al; Cl to 1 Al"}}, "at_the_top": {"bonds_to_the_slab_Å": {"Al1–Al(s)": [2.49, 3.05], "N15–Al(s)": [2.05], "Cl20–Al(s)": [2.23]}, "own_bonds_Å": {"Al1–N6": 1.79, "C2–N6": 1.45, "N6–C7": 1.46, "Al1–N15": 1.98, "C11–N15": 1.49, "N15–C16": 1.49}, "bader_charge_e": -1.49, "bader_charges_e": {"Al1": 1.08, "C2": 0.37, "N6": -1.41, "C7": 0.34, "C11": 0.27, "N15": -1.49, "C16": 0.28, "Cl20": -0.86}, "work_function_eV": {"clean": 4.22, "with_it": 3.73}, "largest_move_of_a_slab_atom_Å": 0.16, "wavenumbers_cm-1": "45i 47 61 65 72 81 96 116 169 178 194 201 219 228 250 259 264 267 294 350 383 465 496 641 871 971 998 1052 1072 1076 1077 1123 1134 1153 1190 1259 1382 1393 1407 1408 1416 1418 1423 1426 1435 1445 1449 1467 2859 2866 2884 2885 2894 2897 2951 2958 2960 2978 2979 3009", "structure_Å": "Al1 0.00 0.00 2.34; C2 0.14 0.26 5.27; H3 0.18 -0.63 5.92; H4 -0.92 0.55 5.17; H5 0.66 1.08 5.80; N6 0.73 0.01 3.97; C7 2.12 -0.43 4.10; H8 2.74 0.34 4.59; H9 2.56 -0.63 3.10; H10 2.20 -1.36 4.69; C11 -2.85 0.06 2.84; H12 -2.86 -0.97 2.44; H13 -2.70 -0.01 3.93; H14 -3.84 0.52 2.65; N15 -1.78 0.86 2.21; C16 -1.79 2.20 2.85; H17 -0.95 2.82 2.49; H18 -1.70 2.11 3.95; H19 -2.73 2.74 2.62; Cl20 -1.15 -3.12 2.32; Al(s) -1.94 0.91 0.16; Al(s) 0.54 -0.70 0.00; Al(s) -1.15 -3.05 0.09"}}, "notes": ["No barrier was sought between the gas and its adsorbed state."], "run_times": ["a search for a fragment's poses with the learned potential PET-MAD (104 atoms): 515 s on 16 vCPUs (Intel Xeon).", "a search for a step's saddles with the learned potential PET-MAD (104 atoms): 1,352 s on 16 vCPUs (Intel Xeon).", "rev-vdW-DF2 search for a saddle and its ends in our DFT code, with the learned potential PET-MAD choosing the steps, 2 runs (104 atoms): 352 to 1,314 s each on 16 vCPUs (AMD EPYC, Intel Xeon).", "rev-vdW-DF2 relaxation of a slab in our DFT code (84 atoms): 53 s on 16 vCPUs (Intel Xeon).", "rev-vdW-DF2 single point on a slab in our DFT code, with a search for lower electronic states, 3 runs (84 to 104 atoms): 37 to 494 s each on 16 vCPUs (AMD EPYC, Intel Xeon).", "r²SCAN+rVV10 single point on a slab in our DFT code, with a search for lower electronic states, 2 runs (84 to 104 atoms): 130 to 181 s each on 16 vCPUs (AMD EPYC, Intel Xeon).", "optB88-vdW single point on a slab in our DFT code, with a search for lower electronic states, 2 runs (84 to 104 atoms): 73 to 98 s each on 16 vCPUs (Intel Xeon).", "RPBE single point on a slab in our DFT code, with a search for lower electronic states, 2 runs (84 to 104 atoms): 44 to 133 s each on 16 vCPUs (Intel Xeon).", "searches for saddles and their ends with a learned potential, and not DFT (104 atoms): 24 s on one shared H100.", "rev-vdW-DF2 force constants of an adsorbate by finite differences in our DFT code, 4 runs (104 atoms): 395 to 850 s each on 16 vCPUs (AMD EPYC, Intel Xeon)."]}